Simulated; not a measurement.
{"film": "amorphous InGaZnO₄ of low density (5.24 g/cm³)", "defect": "an oxygen vacancy", "method": "Plane-wave PAW DFT in VASP 6.6.1, with the potentials In_d, Ga_d_GW, Zn, O and H, at 450 eV, in a periodic amorphous cell of about 72 metal atoms, made self-consistent at the one k-point (¼, ¼, ¼). Each run begins with a rough one in PBEsol, which in a charged cell gives a BRMIX warning, as it starts from neutral atoms. Every run is a single point at a structure that r²SCAN relaxed in our DFT code, in a cell that a learned potential had quenched. A defect's structure is a minimum from a search about one site. It needn't be the lowest there, nor its charge the stable one. The cell has one defect for about 100 O, and a uniform background cancels any charge. Its O are matched to the perfect film's by the least movement, which also names any vacant site, and a distance from the defect is from the nearest of that site and its H. The O K edge is the absorption of X-rays by one O's 1s electron, in the dipole approximation, as the mean of three polarisations. The cell is made self-consistent, without spin, with a whole 1s electron or half of one taken from that O and from the cell, in the meta-GGA r²SCAN or LAK. With that density held, the empty levels are found at four special k-points. A line's energy is its level, plus the cost in total energy of the whole hole in the same functional, plus one constant for each method, which puts crystalline ZnO's highest peak at 537.6 eV, the median of seven published spectra, which span 1.1 eV. Lines are Gaussians, 1 eV wide at half height, and there are no vibrations or excitations of a second electron. Everything is for 528 to 548 eV. The edge is where the cross-section first reaches 0.25 Mb, the mean energy is weighted by it, and a peak is a maximum that stands out by 3% of the highest. An initial-state shift is the depth of r²SCAN's 1s level with no hole, less the mean in the perfect cell. For that, the levels of the half of the atoms that lie furthest from the defect are aligned with the perfect cell's. The O is the hydroxyl's, or at a vacancy the one within 4 Å whose level the vacancy changes most, up or down. It's compared with the O at the same site of the perfect film. A film's spectrum would be the mean over all its O. The initial-state shifts aren't corrected for the charged defect's periodic images or background. In, Ga and Zn count as bonded to O within 2.65, 2.35 and 2.5 Å, and to H within 2.45, 2.2 and 2.25, and H to O within 1.3.", "film's_making": "The film is modelled by 8 cubic, periodic and stoichiometric cells of 168 atoms, with no surface and no hydrogen of their own. A learned potential cooled each from a melt, at 10 K/ps from 1,900 to 700 K, in a swollen box that it then released, which left it less dense, with wider voids. r²SCAN relaxed the cells to zero pressure, though a cube keeps a shear stress of about 1 GPa, and aged them: it put a vacancy (neutral, and +2) or a proton at each O, or a hydride beside each metal atom, relaxed, undid that and relaxed again, and kept any form that was over 0.04 eV lower with no O–O or metal–metal bond. A wider search can still find lower ones. A sputtered or ALD film isn't made so, and its structure may differ.", "known_errors": "At three sites in r²SCAN with a whole hole, a 3×3×3 mesh in place of the four k-points changed the cross-section by 1% on average, and moved the edge and peaks by at most 0.1 eV, though a faint peak can come or go. No larger cell was tried, and no second code has repeated a spectrum.", "lab_check": "Six measured peaks of crystalline β-Ga₂O₃, In₂O₃ and Mg(OH)₂ were compared with our nearest ones. On the scale that we had fixed beforehand, from the highest peaks of ZnO and MgO, r²SCAN's with a whole hole were 1.0 eV off on average, or 30% of the peaks' spacing, which misses our bar of 15%. That matched different peaks of MgO, so after seeing the spectra we set the scale here on ZnO alone. On it the miss is 0.5 eV (15%) with a whole hole in either functional, which is no fresh test. Half a hole does as well on the oxides, but gives no separate first peak in the hydroxide. The heights weren't checked, and we found no measured spectrum of a film like these or of a defect.", "series": "O K edges: oxygen vacancies in amorphous InGaZnO₄ of low density (5.24 g/cm³)", "cell": {"name": "cell 6, site 143", "atoms_with_no_defect": "In24 Ga24 Zn24 O96", "side_Å": 13.49, "film's_density_g/cm³": 5.24}, "charge": "+2", "metals_about_the_vacant_site_in_the_perfect_film": "InZn3", "atoms_within_4_Å_of_the_defect_or_described_below,_by_their_numbers_in_this_cell,_xyz_in_Å": "the vacant site: 0.00 0.00 0.00; O 107: 1.67 0.79 -0.11; In 2: 0.13 2.22 0.20; Zn 64: 2.03 -0.98 0.38; Zn 52: -2.27 0.05 -0.68; O 146: -1.85 1.69 0.19; Zn 48: -0.75 -1.80 1.61; O 133: -2.24 -1.57 0.39; O 93: 1.14 -1.95 1.66; O 89: -2.35 0.24 -2.56; O 127: 0.46 2.85 2.08; Ga 47: 3.05 1.45 -1.14; O 126: -1.31 -1.16 3.31; O 99: 0.48 3.61 -1.28; O 121: 3.39 -1.87 -0.54; O 85: 2.24 1.88 -2.73", "about_this_form": ["The film doesn't go back once this defect is undone, so its changes include a lasting rearrangement."], "O": "atom 93", "is": "the most changed O within 4 Å", "neighbours_(and_how_many_O_each_metal_has)": "Zn at 1.84 Å (3 O), Ga at 1.85 Å (4 O), Zn at 1.89 Å (3 O)", "from_the_defect_Å": 2.8, "in_the_perfect_film": "Ga at 1.81 Å (4 O), Zn at 1.90 Å (4 O), Zn at 1.95 Å (4 O)", "moved_from_there_Å": 0.31, "initial-state_shift_in_r²SCAN_eV": 0.19, "of_which_the_change_from_the_perfect_film_eV": 0.69, "absorption_in_the_perfect_film": {"cross-section_in_Mb_at_every_0.5_eV_from_528_eV": {"r²SCAN, whole hole": "0.00 0.00 0.00 0.00 0.00 0.01 0.04 0.10 0.21 0.35 0.51 0.69 0.90 1.07 1.04 1.02 0.98 0.88 0.78 0.69 0.60 0.53 0.53 0.57 0.59 0.54 0.48 0.48 0.51 0.54 0.49 0.40 0.36 0.37 0.37 0.35 0.34 0.33 0.35 0.39 0.42", "r²SCAN, half a hole": "0.00 0.00 0.00 0.00 0.01 0.03 0.06 0.12 0.20 0.29 0.42 0.54 0.68 0.84 1.00 1.11 1.12 1.10 1.05 0.91 0.73 0.65 0.69 0.77 0.75 0.66 0.64 0.65 0.68 0.67 0.58 0.50 0.49 0.48 0.44 0.40 0.38 0.39 0.42 0.45 0.44", "LAK, whole hole": "0.00 0.00 0.00 0.00 0.00 0.02 0.06 0.14 0.28 0.45 0.61 0.74 0.88 0.94 0.96 1.00 0.94 0.83 0.70 0.60 0.53 0.47 0.50 0.57 0.60 0.52 0.47 0.49 0.51 0.49 0.43 0.38 0.37 0.38 0.37 0.34 0.32 0.32 0.36 0.39 0.40"}, "peaks_in_eV_(and_Mb)": {"r²SCAN, whole hole": "534.6 (1.08), 539.9 (0.59), 542.4 (0.54)", "r²SCAN, half a hole": "535.7 (1.12), 539.7 (0.78), 542.1 (0.69)", "LAK, whole hole": "535.4 (1.00), 539.9 (0.60), 542.0 (0.51)"}, "edge_eV": {"r²SCAN, whole hole": 532.16, "r²SCAN, half a hole": 532.3, "LAK, whole hole": 531.89}, "mean_energy_eV": {"r²SCAN, whole hole": 538.73, "r²SCAN, half a hole": 539.16, "LAK, whole hole": 538.63}}, "absorption_with_the_defect": {"cross-section_in_Mb_at_every_0.5_eV_from_528_eV": {"r²SCAN, whole hole": "0.00 0.00 0.00 0.00 0.00 0.00 0.02 0.08 0.20 0.41 0.67 0.84 0.95 1.02 1.09 1.01 0.82 0.70 0.62 0.58 0.57 0.53 0.46 0.45 0.53 0.60 0.62 0.55 0.47 0.46 0.49 0.53 0.50 0.42 0.39 0.39 0.37 0.36 0.37 0.39 0.41", "r²SCAN, half a hole": "0.00 0.00 0.00 0.00 0.00 0.01 0.03 0.10 0.19 0.31 0.46 0.67 0.80 0.89 1.09 1.17 1.09 0.95 0.85 0.77 0.71 0.62 0.53 0.54 0.64 0.74 0.73 0.65 0.60 0.61 0.65 0.64 0.56 0.49 0.49 0.47 0.43 0.42 0.43 0.44 0.45", "LAK, whole hole": "0.00 0.00 0.00 0.00 0.00 0.01 0.06 0.14 0.32 0.59 0.75 0.81 0.89 0.96 0.99 0.89 0.74 0.64 0.60 0.56 0.52 0.47 0.42 0.43 0.53 0.63 0.63 0.50 0.45 0.45 0.48 0.49 0.45 0.38 0.38 0.39 0.36 0.34 0.35 0.38 0.40"}, "peaks_in_eV_(and_Mb)": {"r²SCAN, whole hole": "535.0 (1.09), 540.9 (0.62), 543.5 (0.53)", "r²SCAN, half a hole": "535.4 (1.17), 540.7 (0.75), 543.2 (0.66)", "LAK, whole hole": "534.9 (1.00), 540.7 (0.66), 543.4 (0.49)"}, "edge_eV": {"r²SCAN, whole hole": 532.15, "r²SCAN, half a hole": 532.25, "LAK, whole hole": 531.85}, "mean_energy_eV": {"r²SCAN, whole hole": 538.83, "r²SCAN, half a hole": 539.23, "LAK, whole hole": 538.7}}, "change_from_the_perfect_film_eV": {"edge": {"r²SCAN, whole hole": -0.01, "r²SCAN, half a hole": -0.06, "LAK, whole hole": -0.04}, "mean energy": {"r²SCAN, whole hole": 0.1, "r²SCAN, half a hole": 0.07, "LAK, whole hole": 0.06}}, "run_times": ["r²SCAN ground state, with core levels and field gradients, in VASP, 2 runs (167 to 168 atoms): 752 to 827 s each on 16 vCPUs (AMD EPYC).", "r²SCAN single point with a core hole, and its absorption at that density, in VASP, 2 runs (167 to 168 atoms): 2,576 to 2,774 s each on 16 vCPUs (AMD EPYC, Intel Xeon).", "r²SCAN single point with half a core hole, and its absorption at that density, in VASP, 2 runs (167 to 168 atoms): 2,648 to 3,960 s each on 16 vCPUs (AMD EPYC).", "LAK single point with a core hole, and its absorption at that density, in VASP, 2 runs (167 to 168 atoms): 2,657 to 7,005 s each on 16 vCPUs (AMD EPYC, Intel Xeon).", "LAK ground state, with core levels and field gradients, in VASP, 2 runs (167 to 168 atoms): 783 to 1,023 s each on 16 vCPUs (AMD EPYC, Intel Xeon)."]}